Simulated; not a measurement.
{"formula": "Ag2SnBi", "space_group": "Pbcm", "property": "electric field gradients and quadrupole couplings", "method": {"name": "r²SCAN+rVV10", "program": "dft", "known_error": "In our tests on 74 crystals, 83 quadrupole couplings of various elements lay typically 10% from the measured ones, and within 25% four times in five, though small ones can be far off."}, "notes": ["The gradients are for atoms at rest. Vzz is the tensor's principal value of largest size. A coupling is the size of eQVzz/h, for the isotope's tabulated quadrupole moment Q (Stone, IAEA, INDC(NDS)-0833, 2021, and for Bi arXiv:2503.19488). A site's number counts its element's sites in the structure's order. The gradients are calculated with harder PAW data than usual, which can change the gradients at elements other than Bi by about a tenth.", "Spin–orbit coupling is left out, which can move the gradients at and beside Sn and Bi. In our tests it moved some heavy elements' by next to nothing, and Bi's in Bi₂Se₃ by over half."], "caution": "Some of these results are doubtful; see the notes after them.", "values": {"sites": {"Ag1": {"Vzz_1e21_V_per_m2": -4.05, "asymmetry": 0.11}, "Ag2": {"Vzz_1e21_V_per_m2": -4.09, "asymmetry": 0.13}, "Sn": {"Vzz_1e21_V_per_m2": 6.22, "asymmetry": 0.37}, "Bi": {"Vzz_1e21_V_per_m2": 11.3, "asymmetry": 0.4, "Vzz_axis": "along c", "isotope": "209Bi", "quadrupole_coupling_size_MHz": 116, "highest_NQR_line_MHz": 19.0}}}, "structure": {"cell": {"a": 9.049, "b": 7.601, "c": 5.567}, "sites": [["Ag", "4c", 0.1252, 0.25, 0], ["Ag", "4c", 0.6522, 0.25, 0], ["Sn", "4d", 0.1103, 0.5813, 0.25], ["Bi", "4d", 0.385, 0.0944, 0.25]], "relaxed_in": "r²SCAN+rVV10", "starting_structure": "a calculated one from the Alexandria database"}, "ground_state": {"method": "r²SCAN+rVV10", "program": "dft", "energy_above_hull_meV_per_atom": 97, "magnetic_order": "none"}, "notes_on_the_results": {"notes": ["At Bi, a coarser mesh of k-points changes the gradient by 6%.", "By Löwdin's projections, Bi's p orbital along the axis of Vzz holds 1.08 electrons, and the two across it 1.17 each on average. These counts move charge from anions to cations, so they compare only between sites with like neighbours, and to about 0.03 electron. In our tests an imbalance of under 0.2 electron followed the gradient poorly.", "At Ag1, Ag2 and Sn, a coarser mesh of k-points may change the gradient by up to a quarter, or by 0.04 × 10²¹ V/m² where it is small."]}, "run_times": {"this_property": ["r²SCAN+rVV10 single point with electric field gradients, 2 runs (16 atoms, 800 eV cutoff): 1.8 min (240 k-points) and 1.8 min (480 k-points) on 16 vCPUs (Intel Xeon).", "r²SCAN+rVV10 single point (16 atoms, 250 k-points): 32 s on 16 vCPUs (Intel Xeon).", "Together these used 66 vCPU-minutes."]}}